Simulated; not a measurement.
{"formula": "Rb2LiAlCl6", "space_group": "Fm-3m", "property": "effective masses", "method": {"name": "r²SCAN+rVV10 without spin–orbit coupling or phonons, as the bare bands' conductivity masses, averaged over each edge's carriers at 300 K", "program": "The DFT code and BoltzTraP2 26.3.1", "known_error": "In our tests against HSE06 with spin–orbit coupling, r²SCAN's mean masses were 8% off for the electrons of 12 semiconductors and 13% off for the holes of nine, which were mostly too light."}, "notes": ["The distance to the next band is the least at one k-point, among the states within 0.1 eV of the edge.", "Spin–orbit coupling splits a degenerate valence top, and in our tests on nine cubic crystals made the holes' density-of-states mass 1.8 times lighter.", "The remaining notes are on the crystal's structure and ground state.", "The gap of a halide in r²SCAN+rVV10 is typically 25 to 35% too narrow, by our tests."], "structure": {"cell": {"a": 9.783}, "sites": [["Rb", "8c", 0.25, 0.25, 0.25], ["Li", "4a", 0, 0, 0], ["Al", "4b", 0.5, 0.5, 0.5], ["Cl", "24e", 0.2616, 0, 0]], "relaxed_in": "r²SCAN+rVV10", "starting_structure": "a calculated one from the Alexandria database"}, "values": {"electron_mass_mₑ": 0.57, "electron_density_of_states_mass_mₑ": 0.56, "effective_density_of_conduction_states_at_300_K_per_cm3": 1.1e+19, "conduction_bottom_at": "Γ", "distance_to_the_next_conduction_band_eV": 1.77, "hole_mass_mₑ": 1.8, "hole_density_of_states_mass_mₑ": 6.9, "effective_density_of_valence_states_at_300_K_per_cm3": 4.5e+20, "valence_top_at": "Γ", "distance_to_the_next_valence_band_eV": 0.0}, "ground_state": {"method": "r²SCAN+rVV10", "program": "dft", "energy_above_hull_meV_per_atom": 0, "magnetic_order": "none"}, "notes_on_the_results": {"notes": ["Three bands meet at the valence top, to within 5 meV."]}, "run_times": {"this_property": ["r²SCAN+rVV10 single point with band energies (10 atoms, 4×4×4 k-mesh, bands at 16 k-points): 6 s on 4 vCPUs (Intel Xeon).", "r²SCAN+rVV10 single point with band energies, 4 runs (10 atoms, 4×4×4 k-mesh): from 4 s (bands at 84 k-points) to 13 s (bands at 320 k-points) on 16 vCPUs (AMD EPYC), summing to 32 s.", "BoltzTraP2, band interpolation and Boltzmann transport (10 atoms, 7 bands, 211 irreducible k-points): 5 s on 4 vCPUs (Intel Xeon).", "Together these used 9.3 vCPU-minutes."]}}